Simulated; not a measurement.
{"formula": "BiTa3O9", "space_group": "P2_1/m", "property": "surface energy and band edges", "of": {"face": "(1 0 -2)", "termination": "2 O, with 2 O at 0.83 Å and O at 1.61 Å beneath it as cut"}, "method": {"name": "r²SCAN on a slab, with HSE06 for the band edges that are marked so", "program": "dft", "known_error": "In our tests on ten faces, ionisation energies were on average 0.4 eV off in HSE06 and 0.8 in r²SCAN, and up to 1.1 and 1.7 too low (MgO), and seven faces' affinities 0.3 and 0.4 eV off on average, and up to 0.9 and 1.2; the surface energy is untested."}, "notes": ["The band edges are the crystal's own, and leave out the face's states in the gap.", "The cut isn't flat, but goes round some atoms.", "The cut breaks 10.0 Bi–O (2.41 to 2.49 Å) and 8.0 Ta–O (2.02 to 2.19 Å) bonds per nm², for the two new faces together.", "The slab is bare and stoichiometric. A learned potential (PET-OMat) chose its cut and starting positions, from which r²SCAN relaxed it, with its middle held. A reconstruction may have been missed.", "The remaining notes are on the crystal's structure and ground state.", "With spin–orbit coupling a gap in r²SCAN is usually too narrow, so it needn't be nearer the real one than the gap without."], "caution": "Some of these results are doubtful; see the notes after them.", "structure": {"cell": {"a": 5.393, "b": 7.545, "c": 8.25, "beta": 92.55}, "sites": [["Bi", "2e", 0.0409, 0.25, 0.438], ["Ta", "2a", 0, 0, 0], ["Ta", "4f", 0.4729, 0.0062, 0.6995], ["O", "2e", 0.087, 0.25, 0.9838], ["O", "2e", 0.3518, 0.25, 0.6601], ["O", "2e", 0.435, 0.25, 0.3122], ["O", "4f", 0.1573, 0.5563, 0.789], ["O", "4f", 0.2664, 0.537, 0.4681], ["O", "4f", 0.3176, 0.55, 0.1228]], "relaxed_in": "r²SCAN", "starting_structure": "a calculated one from the Alexandria database", "slab": {"atoms": 156, "thickness_A": 20.1, "surface_cell": {"a": 7.55, "b": 13.28, "gamma": 90.0}}}, "values": {"surface_energy_J_per_m2": 0.84, "ionisation_energy_eV": 7.9, "electron_affinity_eV": 4.47, "ionisation_energy_hse06_eV": 8.5, "electron_affinity_hse06_eV": 4.21, "gap_at_face_eV": 2.78, "filled_surface_states_above_valence_top_eV": 0.65, "tensile_surface_stress_averaged_over_directions_N_per_m": 0.8, "outer_atoms_move_out_from_slab_middle_A": {"O": -0.94}}, "ground_state": {"method": "r²SCAN", "program": "dft", "energy_above_hull_meV_per_atom": 11, "magnetic_order": "none"}, "notes_on_the_results": {"notes": ["Relaxing moves O atoms by up to 1.9 Å, so the values are of a face that has rearranged, and may no longer end as it was cut.", "The values leave out spin–orbit coupling, which takes the crystal's gap from 3.42 to 3.22 eV, and can move both band edges.", "Another cut of this face gives 0.77 J/m².", "The remaining notes are on the crystal's structure and ground state.", "Without spin–orbit coupling, a wide gap in r²SCAN of an oxide of Bi is typically within about 10% of the measured edge of absorption."]}, "run_times": {"this_property": ["The learned potential PET-OMat, first guess at the structure, which DFT may not use (26 atoms): 19 s on 4 vCPUs (Intel Xeon).", "The learned potential PET-OMat, screening and relaxations of candidate slabs, 4 runs: from 2.8 min (at most 128 atoms, 1 face) to 17 min (at most 128 atoms, 13 faces) on 16 vCPUs (AMD EPYC), summing to 33 min.", "r²SCAN relaxation in a fixed cell (104 atoms, 6 k-points, cell with vacuum, 9 steps): 6 s on one H100 GPU.", "r²SCAN relaxation in a fixed cell, 7 runs (cell with vacuum): from 21 s (52 atoms, 9 k-points, 8 steps) to 3.4 min (156 atoms, 6 k-points, 10 steps) on 16 vCPUs, summing to 11 min.", "r²SCAN single point (104 atoms, 6 k-points, cell with vacuum): 4 s on one H100 GPU.", "r²SCAN single point, 4 runs: from 13 s (26 atoms, 36 k-points) to 50 s (26 atoms, 54 k-points) on 4 vCPUs, summing to 2.0 min.", "r²SCAN single point, 10 runs (cell with vacuum): from 12 s (104 atoms, 2 k-points) to 73 s (156 atoms, 6 k-points) on 16 vCPUs (AMD EPYC), summing to 5.1 min.", "r²SCAN single point with band energies, 4 runs (cell with vacuum): from 55 s (78 atoms, 12 k-points, bands at 22 k-points) to 2.6 min (156 atoms, 6 k-points, bands at 14 k-points) on 16 vCPUs (AMD EPYC), summing to 7.7 min.", "r²SCAN single point with band energies, 2 runs (26 atoms, bands at 1 k-point): 13 s (16 k-points) and 13 s (24 k-points) on 4 vCPUs (AMD EPYC).", "HSE06 single point with band energies (26 atoms, 16 k-points, bands at 3 k-points): 22 s on 16 vCPUs (AMD EPYC).", "HSE06 single point, 4 runs (cell with vacuum): from 77 s (52 atoms, 6 k-points) to 3.1 min (78 atoms, 4 k-points) on 16 vCPUs (AMD EPYC), summing to 8.3 min.", "Together these used 18 vCPU-hours and 9 s of an H100.", "These runs were for 4 cuts of its faces together."]}}